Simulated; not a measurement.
{"formula": "Na2NiPdF8", "space_group": "Cmmm", "property": "magnetic ground state among collinear orders", "method": {"name": "r²SCAN+U (U = 2.4 eV on Ni)", "program": "dft", "known_error": "On oxides and halides with a U in our tests, it told rightly whether a magnet has a net moment or is an antiferromagnet in 158 of 184, missed measured ordered moments by 0.3 μB on average, and gave an order to 10 of 11 that really have none. Its competing phases and elements may have used any of our builds. Put on one zero, their energies agreed within 0.13 meV per atom in nine of ten, but about one magnetic run in fifty ended in another state."}, "notes": ["The moments are spins alone, and a site's is that within a sphere whose radius is about 0.4 of its atom's shortest bond.", "In our tests on five chlorides and bromides, the gap in r²SCAN with a U was up to 1.5 eV too narrow. We have tested no fluoride, whose gap may be several eV too narrow."], "caution": "Some of these results are doubtful; see the notes after them.", "structure": {"cell": {"a": 6.84, "b": 7.207, "c": 6.385}, "sites": [["Na", "4k", 0, 0, 0.2403], ["Ni", "2b", 0.5, 0, 0], ["Pd", "2c", 0.5, 0, 0.5], ["F", "4g", 0.2246, 0, 0], ["F", "4h", 0.221, 0, 0.5], ["F", "8n", 0, 0.3246, 0.2719]], "relaxed_in": "r²SCAN+U (U = 2.4 eV on Ni)", "starting_structure": "a calculated one from the Alexandria database"}, "values": {"magnetic_order": "ferromagnetic", "kind_of_order_is_decided_in_this_method": false, "net_moment_μB_per_formula_unit": 2.0, "magnetisation_T": 0.15, "site_moments_μB": {"Ni": 1.71}, "list_of_orders": [{"order": "spins opposed in half of the Ni–Ni pairs at 4.97 Å and none at 6.38 Å", "energy_meV_per_magnetic_atom": -0.3}, {"order": "spins opposed in all of the Ni–Ni pairs at 4.97 Å and none at 6.38 Å", "energy_meV_per_magnetic_atom": -0.1}, {"order": "parallel spins", "energy_meV_per_magnetic_atom": 0}, {"order": "spins opposed in half of the Ni–Ni pairs at 4.97 Å and all at 6.38 Å", "energy_meV_per_magnetic_atom": 0.0}]}, "ground_state": {"method": "r²SCAN+U", "program": "dft", "energy_above_hull_meV_per_atom": 76}, "notes_on_the_results": {"notes": ["By their coarse meshes of k-points, the list's energies can be several meV off.", "The lowest orders that were compared lie within 1 meV per magnetic atom of each other, so in this method the crystal would order only below about 10 K, if at all, unless other pairs of spins couple more strongly.", "The magnetic order is undecided, since the lowest states are too close to rank with confidence. One of them has opposed spins and no net moment, and the values are for another.", "No state is clearly lower than this one, of those found from seven collinear starts. The list's distances and energies, per Ni, are from rougher runs with fewer k-points, on the structure relaxed from parallel spins. With the full k-points, and relaxed only where that promised a gain, the best other state lies 0.3 meV per Ni lower. That is so slight that parallel spins are shown by convention. In the rougher runs, an opposed order at 0.0 meV per Ni has a gap in r²SCAN+U that is 0.05 eV wider than parallel spins'. The list leaves out further states, from +0.2 up."]}}